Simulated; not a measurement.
{"formula": "SrAuVTe3", "space_group": "P2_1/m", "property": "magnetic moments under pressure", "method": {"name": "r²SCAN+rVV10, from cells of slightly less and more volume with the shape and atoms relaxed, at 0 K", "program": "dft", "known_error": "In our tests of r²SCAN on three strongly magnetic metals, the net moment's fall with pressure was within 12% of the measured one in two of them, but three times too small in YFe₂, and in 29 crystals whose d ln m/d ln V was 1 or more, another meta-GGA found no magnetic order in half, and typically differed by a factor of two in the rest."}, "notes": ["The values leave out spin–orbit coupling.", "The remaining notes are on the crystal's structure and ground state.", "r²SCAN+rVV10 can give a metal moments that are too large, or that the real one lacks, and can choose the wrong order."], "caution": "Some of these results are doubtful; see the notes after them.", "values": {"log_moment_slope_with_log_volume": 0.49, "hydrostatic_bulk_modulus_GPa": 39.9}, "structure": {"cell": {"a": 8.118, "b": 4.221, "c": 9.792, "beta": 103.41}, "sites": [["Sr", "2e", 0.202, 0.25, 0.2654], ["Au", "2e", 0.083, 0.25, 0.5882], ["V", "2e", 0.6724, 0.25, 0.1644], ["Te", "2e", 0.1074, 0.25, 0.8714], ["Te", "2e", 0.5633, 0.25, 0.8663], ["Te", "2e", 0.7073, 0.25, 0.4538]], "relaxed_in": "r²SCAN+rVV10", "starting_structure": "a calculated one from the Open Quantum Materials Database"}, "ground_state": {"method": "r²SCAN+rVV10", "program": "dft", "energy_above_hull_meV_per_atom": 119, "magnetic_order": "ferromagnetic"}, "notes_on_the_results": {"notes": ["With 2% less and more volume (steps of 0.02 in ln V), and the shape and atoms relaxed, in the same magnetic order, the pressure changes by +0.85 and −0.75 GPa, which is a bulk modulus of 39.9 GPa. Each 1% of volume changes a by 0.69%, b by 0.24% and c by 0.06%, and the angles too.", "The integral of the spin density's size, which is 0.54 μB per atom, changes by −1.04% when squeezed and by +0.91% when stretched, so d ln m/d ln V is 0.49. The net moment changes by +0.004 and +0.008 μB per formula unit.", "Its elastic constants didn't settle whether the structure is mechanically stable, and these results are for it with its symmetry kept."]}, "run_times": {"this_property": ["r²SCAN+rVV10 relaxation in a fixed cell, 9 runs (12 atoms, 280 k-points, spin-polarised): from 66 s (5 steps) to 3.3 min (6 steps) on 16 vCPUs, summing to 18 min."]}}